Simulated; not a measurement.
{"fragment": "CH3CH2CH2", "formula": "C3H7", "face": "Ru(10-15)", "about": "Part of a network of reactions for the thermal atomic layer deposition of Ru on itself. The slab was cut from the crystal at rev-vdW-DF2's lattice (a = 2.711, c = 4.276 Å), and is 7.2 Å thick, with its lowest 50% of atoms held. It has narrow (0001) terraces, between steps of both close-packed sorts. In rev-vdW-DF2's tests of this slab with Cl, CO and an adatom, a finer k-mesh than the energies' moved an energy of adsorption by up to 0.01 eV (0.6%), a wider cell (where the site was the same) by 0.01 eV (0.6%), and more held layers by 0.13 eV (7.0%), where the percentages are of those energies' mean size.", "method": "Plane-wave PAW DFT. rev-vdW-DF2 made the structures and vibrations, from starts that learned potentials proposed, and r²SCAN+rVV10, optB88-vdW and RPBE are single points on those structures. optB88-vdW is close kin to rev-vdW-DF2, so their agreement shows little, and RPBE has no dispersion, so it binds large fragments too weakly. A star marks what is adsorbed. Each fragment is alone in its cell on a clean face, where a film that grows is crowded and rough. Energies are electronic, with no zero-point energy unless they say so. The slab is Ru80, with its lowest 40 atoms held, in a cell of 1.35 nm² by 25 Å, with a dipole correction. Its k-mesh is 2×2 shifted for structures and 3×3 for energies, which are extrapolated from a Gaussian smearing of 0.2 eV. Each energy had a search for lower electronic states. rev-vdW-DF2's also tested for a magnet, and the other methods have spin only where it found one. Free molecules and solids were relaxed in rev-vdW-DF2 too, in cells and meshes of their own, and each method has one cutoff for them and the slab. Atoms count as bonded within 1.22 times the sum of their covalent radii plus 0.1 Å, and hollows of different stacking aren't told apart. Wavenumbers are with the slab held still, so by the reduced mass the stretch of a bond to one of its atoms is too low, by up to about half where that atom is much the lighter.", "search": "The learned potential PET-MAD relaxed 112 starts, which were made by docking it at random sites. It then tried 64 changes to the lowest. Another learned potential relaxed 144 more starts. DFT relaxed 5 of the proposed structures.", "known_errors": ["Against 9 binding energies of H, O and small molecules on Ru, Rh and Ir, derived from measurements, the mean absolute error was 0.33 eV (29% of the mean size) in rev-vdW-DF2, 0.49 (43%) in r²SCAN+rVV10, 0.33 (29%) in optB88-vdW and 0.29 (25%) in RPBE. In rev-vdW-DF2, all of them were too strong. RPBE's error is mostly that of NH₃ and two alkanes, which it binds too weakly or not at all. In rev-vdW-DF2, 7 differences between them of over 0.2 eV (0.61 on average) were 25% off, and 100% had the right sign. So rev-vdW-DF2 missed our pass mark (0.2 eV and 25%, with differences under 50% off and 85% right in sign). Trends between faces are barely tested. No measured case had a halogen, a precursor or a large ligand, or was on Mo or a compound.", "A random 75 early fragments were searched again, about three times as hard and from another seed. In rev-vdW-DF2 that found a state over 0.1 eV lower (3% of a mean formation energy) in 6 of them, by at most 0.8 eV. The larger ones among them had had about 50 to 65 starts on PET-MAD, where later ones have 112."], "first_starts_that_became_something_else_on_PET-MAD": {"CH3CHCH2* + H*": 1}, "formation_energy_eV": {"reaction": "3 CH4(g) → CH3CH2CH2* + 2.5 H2(g)", "rev-vdW-DF2": 0.96, "r²SCAN+rVV10": 0.96, "optB88-vdW": 1.01, "RPBE": 2.07, "range": "1.11 eV, 89% of their mean size (0.05 eV without RPBE)", "signs": "agree"}, "in_rev-vdW-DF2": {"bonded": "C to 2 Ru; C to 1 Ru; H to 1 Ru", "bonds_to_the_slab_Å": {"C1–Ru(s)": [2.17, 2.32], "C4–Ru(s)": [2.38], "H5–Ru(s)": [1.86]}, "own_bonds_Å": {"C1–C4": 1.5, "C4–H5": 1.21, "C4–C7": 1.52}, "bader_charge_e": -0.19, "bader_charges_e": {"C1": -0.27, "C4": -0.02, "C7": 0.03}, "work_function_eV": {"clean": 4.87, "with_it": 4.38}, "d_band_centre_of_the_bonded_atoms_when_clean_eV": -1.32, "largest_move_of_a_slab_atom_Å": 0.09, "wavenumbers_cm-1": "48 59 142 152 203 289 389 421 610 697 852 943 994 1028 1100 1126 1180 1279 1337 1360 1431 1437 1569 1897 2548 2930 2960 2997 3018 3027", "poses_and_their_eV_above_it_on_the_structures_mesh": [["C to 2 Ru; C to 1 Ru; H to 1 Ru", 0.0], ["C to 2 Ru; C to 1 Ru; H to 1 Ru", 0.09], ["C to 2 Ru; C to 1 Ru; H to 1 Ru", 0.13], ["C to 2 Ru; H to 1 Ru", 0.16]], "structure_Å": "C1 0.00 0.00 1.62; H2 -1.07 -0.05 1.83; H3 0.47 -1.00 1.89; C4 0.74 1.13 2.29; H5 0.98 2.04 1.54; H6 0.09 1.66 2.99; C7 2.10 0.78 2.90; H8 2.65 1.69 3.20; H9 1.96 0.14 3.78; H10 2.72 0.24 2.17; Ru(s) 0.71 -1.36 -0.12; Ru(s) 0.42 1.30 -0.06"}, "run_times": ["a search for a fragment's poses with the learned potential PET-MAD (90 atoms): 404 s on 16 vCPUs (AMD EPYC).", "relaxations with a learned potential, and not DFT (90 atoms): 17 s on one shared H100.", "rev-vdW-DF2 relaxation of a slab, 6 runs (80 to 90 atoms): 45 to 340 s each on 16 vCPUs (AMD EPYC, Intel Xeon).", "rev-vdW-DF2 single point on a slab, with a search for lower electronic states, 3 runs (80 to 90 atoms): 31 to 1,874 s each on 16 vCPUs (AMD EPYC, Intel Xeon).", "r²SCAN+rVV10 single point on a slab, with a search for lower electronic states, 2 runs (80 to 90 atoms): 170 to 240 s each on 16 vCPUs (AMD EPYC).", "optB88-vdW single point on a slab, with a search for lower electronic states, 2 runs (80 to 90 atoms): 45 to 314 s each on 16 vCPUs (AMD EPYC, Intel Xeon).", "RPBE single point on a slab, with a search for lower electronic states, 2 runs (80 to 90 atoms): 39 to 46 s each on 16 vCPUs (AMD EPYC).", "rev-vdW-DF2 force constants of an adsorbate by finite differences in the DFT code, 2 runs (90 atoms): 750 to 1,378 s each on 16 vCPUs (AMD EPYC)."]}